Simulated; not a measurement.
{"material": "Pm-3m HfIr₃(110) on P4/mmm MnIr(112)", "family": "joints between two conductors", "design": {"substrate": "MnIr", "film": "HfIr3", "fit": 1}, "method": "One abrupt interface between two stoichiometric slabs in vacuum, at 0 K, with the film strained to the substrate. Indices are on the axes of each space group's standard setting. Each crystal was relaxed beforehand in r²SCAN+rVV10 in VASP. The learned potential PET-MAD ranked its faces and endings, and with D3 chose the arrangement, and but for magnetic metals and some other magnets set the film's thinning and inner displacements and each slab's far face, which DFT holds as they are. r²SCAN+rVV10 in our DFT code (PAW, 480 eV, dipole correction) relaxed up to 6 Å on each side of the interface, and the same atoms of each slab alone, for up to three pairs of endings. The values are those of the pair with the highest work of separation less the cost of its two cuts, which is the potential's less what the bare slabs gain in DFT.", "check_against_measurements": {"summary": "The works were compared with published values for 30 pairs. The 6 pairs of solid elements, whose values rest on estimated surface energies, were 0.27 J/m² off (root mean square), but the 24 of a metal on a carbide, nitride or boride, mostly measured as liquid drops and then raised by 28% (the median by which the solid metals' calculated surface energies exceed their liquids' measured surface tensions), were 1.3 J/m² too high on average, and their differences hardly beat predicting none (1.15 against 1.26 J/m²). The work functions of 41 faces, nearly all of elements, were 0.31 eV off, and 0.11 eV too low on average. Works between other compounds, and the distance, are unchecked. About a fifth of the library was added after this comparison: most of its magnets, ordered alloys and semimetals, every crystal of over 24 atoms, and those with Pr, Nd or a noble gas.", "properties": {"work of separation": {"bar": "missed, with an error in a change of 1.18 J/m², against a bar of 0.45 and 1.44 for predicting no change", "least_change_taken_as_resolved": "1.45 J/m²"}, "contact potential": {"bar": "missed, with an error in a change of 0.41 eV, against a bar of 0.30 and 0.82 for predicting no change", "least_change_taken_as_resolved": "0.45 eV"}}}, "warnings": ["r²SCAN often makes a magnetic metal's moments too large, as it may MnIr's.", "Nothing tests how far the two crystals would react in time, or whether this interface could be grown. Other faces, endings or oxygen contents can give very different values."], "substrate": {"formula": "MnIr", "space_group": "P4/mmm", "lattice_lengths_A": [2.728, 2.728, 3.598], "face": "(112)", "cells_in_the_ending": 1, "outer_planes_before_relaxing": "MnIr, MnIr at 1.3 Å, MnIr at 2.6 Å", "on_the_relaxed_bare_face": "each element's outermost atom lies at a depth of 0.0 Å for Mn and 0.2 Å for Ir", "bare_work_function_eV": 4.32}, "film": {"formula": "HfIr3", "space_group": "Pm-3m", "lattice_lengths_A": [3.926, 3.926, 3.926], "face": "(110)", "cells_in_the_ending": 1, "outer_planes_before_relaxing": "Ir₂, HfIr at 1.4 Å, Ir₂ at 2.8 Å", "on_the_relaxed_bare_face": "each element's outermost atom lies at a depth of 0.0 Å for Ir and 1.3 Å for Hf", "note": "The lattice lengths are the unstrained crystal's, and the bare levels the strained film's.", "bare_work_function_eV": 4.83}, "fit": "1 cell of HfIr₃(110) on 1 of MnIr(112), with [001] along [1-10], in 20.4 Å² and 38 atoms; the film is strained by −1.7% and −5.0% in the plane and +1.7% along its normal", "values": {"work_of_separation_J_per_m2": 6.48, "shortest_distance_across_A": 2.64, "contact_potential_eV": 0.51}, "standard_errors": {}, "definitions": {"work_of_separation_J_per_m2": "The energy to part the interface into two relaxed slabs, with the film still strained.", "shortest_distance_across_A": "The shortest distance between an atom of the substrate and one of the film.", "contact_potential_eV": "The film's work function less the substrate's, on the bare faces that join."}, "search": ["the learned potential PET-MAD, with D3's dispersion, relaxed 32 placings of 2 pairs of endings, and has a work of separation of 7.74 J/m² for this one", "MnIr ends, before relaxing and in one cell of its face, in MnIr, MnIr at 1.3 Å, MnIr at 2.6 Å", "HfIr₃ ends, before relaxing and in one cell of its face, in Ir₂, HfIr at 1.4 Å, Ir₂ at 2.8 Å", "MnIr's (112) is (101) on the fcc-like axes that are often used for it", "the potential has no spin, and was given V in place of Mn", "in the search, magnetic MnIr kept its bulk's structure throughout"], "other_endings": ["in the same DFT with HfIr₃ ending in HfIr, Ir₂ at 1.4 Å, HfIr at 2.8 Å, which ranks 0.75 J/m² behind: contact potential −0.25 eV and work of separation 5.76 J/m², with a bare work function of 4.07 eV for HfIr₃ and Ir–Mn nearest across (its joined cell's furthest atom, of Ir, moved 0.12 Å)"], "bonding": "shortest distance across 2.64 Å (Ir–Mn, the film's atom first); contacts within 1.17 times their covalent radii and 0.7 Å of both atoms' shortest: Ir–Mn 29.5 per nm² at 2.64–2.68 Å, Ir–Ir 24.6 per nm² at 2.68–2.73 Å, Hf–Ir 4.9 per nm² at 2.85 Å", "magnetism": ["bulk MnIr is antiferromagnetic, with 3.4 µB on Mn, which came lowest from 6 collinear starts in VASP's r²SCAN before it was relaxed, by 252 meV for each magnetic atom; longer and non-collinear orders weren't tried, and the real crystal's may differ", "in our DFT code's spheres, which differ from VASP's, its magnetic atoms nearest the interface have 3.3 µB on Mn, against 4.0 µB on Mn at the bare face; inside the slab they have 3.3 µB on Mn", "MnIr's cells are counted as magnetic ones, and its slab's moments needn't cancel", "with spins started as in the bulk, the joined cell has 2.8 µB, and its parts 3.8"], "moments_of_the_structures_atoms_bohr_magnetons": [3.98, -0.0, -3.57, 0.02, 3.39, -0.01, -3.41, -0.03, 3.32, -0.02, -3.41, -0.02, 3.3, -0.04, -3.39, -0.06, 3.3, -0.03, -0.0, 0.01, 0.01, 0.0, -0.0, 0.0, 0.01, 0.01, -0.01, 0.01, -0.0, -0.01, -0.01, -0.02, -0.03, -0.05, 0.01, -0.07, -0.1, -0.01], "structure": {"cell_A": [[3.858, 0.0, 0.0], [0.0, 5.276, 0.0], [0.0, 0.0, 38.4]], "symbols": "Mn Ir Mn Ir Mn Ir Mn Ir Mn Ir Mn Ir Mn Ir Mn Ir Mn Ir Hf Ir Ir Ir Hf Ir Ir Ir Hf Ir Ir Ir Hf Ir Ir Ir Hf Ir Ir Ir", "substrate_atoms": 18, "positions_from_the_learned_potential_A": [[0.0, 4.54, 6.94], [0.0, 1.9, 6.94], [1.93, 0.68, 8.26], [1.93, 3.31, 8.26], [0.0, 2.09, 9.57], [0.0, 4.72, 9.57], [1.93, 3.5, 10.89], [1.93, 0.86, 10.89], [0.0, 4.91, 12.2], [0.0, 2.27, 12.2], [1.93, 1.04, 13.52], [1.93, 3.68, 13.52], [0.0, 2.45, 14.83], [0.0, 5.09, 14.83], [1.93, 3.86, 16.15], [1.93, 1.23, 16.15], [0.0, 0.0, 17.47], [0.0, 2.64, 17.47], [3.86, 2.63, 31.46], [3.86, 5.27, 31.44], [1.93, 1.31, 30.14], [1.93, 3.95, 30.15], [3.86, 5.27, 28.67], [3.86, 2.63, 28.74], [1.93, 3.94, 27.27], [1.93, 1.32, 27.28], [3.86, 2.63, 25.87], [3.86, 5.27, 25.87], [1.93, 1.31, 24.46], [1.93, 3.95, 24.47], [3.85, 5.27, 23.05], [3.86, 2.63, 23.05], [1.93, 3.96, 21.65], [1.93, 1.31, 21.64], [3.86, 2.64, 20.29], [3.86, 5.27, 20.15], [1.93, 1.27, 18.8], [1.93, 4.0, 18.75]], "relaxed_positions_A": [[0.0, 4.54, 6.94], [0.0, 1.9, 6.94], [1.93, 0.68, 8.26], [1.93, 3.31, 8.26], [0.0, 2.09, 9.57], [0.0, 4.72, 9.57], [1.93, 3.5, 10.89], [1.93, 0.86, 10.89], [0.0, 4.91, 12.2], [0.0, 2.27, 12.2], [1.93, 1.03, 13.51], [1.93, 3.67, 13.52], [-0.0, 2.44, 14.83], [-0.0, 5.09, 14.83], [1.93, 3.87, 16.14], [1.93, 1.22, 16.14], [-0.0, -0.01, 17.52], [-0.0, 2.62, 17.43], [3.86, 2.65, 31.49], [3.86, 5.28, 31.47], [1.93, 1.32, 30.17], [1.93, 3.97, 30.18], [3.86, 5.28, 28.7], [3.86, 2.64, 28.76], [1.93, 3.96, 27.3], [1.93, 1.33, 27.31], [3.86, 2.64, 25.9], [3.86, 5.28, 25.9], [1.93, 1.33, 24.49], [1.93, 3.96, 24.49], [3.86, 5.28, 23.08], [3.86, 2.64, 23.07], [1.93, 3.98, 21.67], [1.93, 1.32, 21.66], [3.86, 2.65, 20.28], [3.86, 5.28, 20.19], [1.93, 1.31, 18.82], [1.93, 3.99, 18.79]], "largest_force_eV_per_A": 0.052}, "run_times": ["structure search with the learned potential PET-MAD and D3 (38 atoms): 117 s on 16 vCPUs (AMD EPYC).", "r²SCAN+rVV10 relaxation of a slab in our DFT code, 5 runs (18 to 38 atoms): 32 to 341 s each on 16 vCPUs (AMD EPYC).", "r²SCAN+rVV10 single point of a slab in our DFT code, 5 runs (18 to 38 atoms): 22 to 200 s each on 16 vCPUs (AMD EPYC)."]}